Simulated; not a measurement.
{"formula": "SrGaNbO5", "space_group": "C2/c", "property": "Seebeck coefficient against doping and temperature", "of": {"carriers": "electrons"}, "method": {"name": "Boltzmann equation at a constant relaxation time, on HSE06's bands with spin–orbit coupling, as our own script fitted them to its levels and r²SCAN's", "program": "The DFT code and BoltzTraP2 26.3.1", "known_error": "In our only tests with gaps over 1 eV in r²SCAN, on three oxides and TiCoSb, whose gaps reach 2.2 eV, it fell short of all 14 measured coefficients, typically by a third."}, "notes": ["BoltzTraP2 interpolated the bands from 202 k-points that symmetry leaves distinct, and misses further points near the edges by about 1 meV.", "Each mass is that of one parabolic band with as many electrons and the same conductivity or Seebeck coefficient.", "The values without an axis are for grains of all orientations side by side. In so low a symmetry the axes are the conductivity's principal ones, which are found anew at each doping and temperature.", "While one sign of carrier conducts, the coefficient depends on how the relaxation time changes with energy, and not on its length. The second set of values has scattering in proportion to the density of states, which in doped crystals missed measurements by more, nearly always falling short, and sometimes had the wrong sign.", "Doping only moves the Fermi level in the static crystal's bands, which is crude at 10²¹ per cm³. Phonon drag and polarons are left out, and whether the crystal can be so doped or so heated isn't calculated.", "The remaining notes are on the crystal's structure and ground state.", "In a wide-gap oxide of Ti, V, Nb, Ta, Mo or W, the gap in r²SCAN is typically 0 to 15% below the measured edge of absorption, by our tests."], "structure": {"cell": {"a": 6.91, "b": 9.245, "c": 7.484, "beta": 113.98}, "sites": [["Sr", "4e", 0, 0.3299, 0.25], ["Ga", "4e", 0, 0.6865, 0.25], ["Nb", "4a", 0, 0, 0], ["O", "4e", 0, 0.0617, 0.25], ["O", "8f", 0.0965, 0.2013, 0.6], ["O", "8f", 0.2003, 0.4401, 0.913]], "relaxed_in": "r²SCAN", "starting_structure": "a calculated one from the Alexandria database"}, "values": {"net_doping_per_cm3": [1e+18, 1e+19, 1e+20, 1e+21], "seebeck_coefficient_microvolt_per_K": {"300 K": [-516, -322, -154, -79], "600 K": [-659, -462, -277, -142], "900 K": [-745, -547, -354, -185]}, "seebeck_coefficient_with_scattering_by_density_of_states_microvolt_per_K": {"300 K": [-442, -248, -82, -16], "600 K": [-548, -351, -165, -47], "900 K": [-627, -429, -237, -94]}, "seebeck_coefficient_by_axis_microvolt_per_K": {"best conducting": {"300 K": [-527, -332, -166, -89], "600 K": [-682, -485, -299, -156], "900 K": [-766, -568, -374, -198]}, "second": {"300 K": [-499, -303, -127, -43], "600 K": [-610, -413, -224, -71], "900 K": [-672, -474, -280, -103]}, "third": {"300 K": [-499, -304, -133, -24], "600 K": [-598, -400, -210, -64], "900 K": [-662, -464, -270, -101]}}, "conductivity_over_relaxation_time_1e18_per_ohm_m_s": {"300 K": [0.026, 0.26, 2.4, 19], "600 K": [0.022, 0.22, 2.1, 18], "900 K": [0.019, 0.19, 1.8, 16]}, "conductivity_over_relaxation_time_by_axis_1e18_per_ohm_m_s": {"best conducting": {"300 K": [0.049, 0.49, 4.8, 45], "600 K": [0.046, 0.46, 4.6, 44], "900 K": [0.044, 0.44, 4.4, 42]}, "second": {"300 K": [0.015, 0.15, 1.3, 6.4], "600 K": [0.0095, 0.094, 0.86, 4.9], "900 K": [0.0061, 0.06, 0.57, 3.7]}, "third": {"300 K": [0.015, 0.14, 1.2, 4.8], "600 K": [0.0094, 0.093, 0.83, 4.0], "900 K": [0.0057, 0.056, 0.53, 3.2]}}, "fermi_level_above_the_conduction_band_bottom_eV": {"300 K": [-0.09, -0.03, 0.05, 0.2], "600 K": [-0.25, -0.13, 0.0, 0.17], "900 K": [-0.44, -0.26, -0.08, 0.13]}, "conductivity_mass_in_electron_masses": {"300 K": [1.1, 1.1, 1.2, 1.5], "600 K": [1.3, 1.3, 1.3, 1.6], "900 K": [1.5, 1.5, 1.5, 1.7]}, "seebeck_mass_in_electron_masses": {"300 K": [1.2, 1.2, 1.4, 2.7], "600 K": [1.8, 1.8, 2.0, 2.8], "900 K": [2.3, 2.4, 2.4, 2.8]}, "highest_power_factor_over_relaxation_time_1e10_W_per_m_K2_s": {"300 K": 12, "600 K": 35, "900 K": 56}, "doping_at_that_power_factor_per_cm3": {"300 K": 1e+21, "600 K": 1e+21, "900 K": 1e+21}, "seebeck_coefficient_at_that_power_factor_microvolt_per_K": {"300 K": -79, "600 K": -142, "900 K": -185}, "with_a_coefficient_of_at_least_100_microvolt_per_K": {"highest_power_factor_over_relaxation_time_1e10_W_per_m_K2_s": {"300 K": 8.7}, "doping_at_that_power_factor_per_cm3": {"300 K": 4e+20}, "seebeck_coefficient_at_that_power_factor_microvolt_per_K": {"300 K": -100}}, "gap_of_these_bands_eV": 4.55}, "ground_state": {"method": "r²SCAN", "program": "dft", "energy_above_hull_meV_per_atom": 9, "magnetic_order": "none"}, "notes_on_the_results": {"notes": ["The bands are r²SCAN's, corrected by a fit to HSE06's own levels at 40 k-points. Near the edges the fit misses a point that is left out of it by about 2 meV, on average.", "The bands have a gap of 4.55 eV, against a gap of 3.52 eV in r²SCAN with spin–orbit coupling.", "Within 0.3 eV of their bottom, the conduction bands have minima at Γ (one valley) and at Γ (one valley, 0.27 eV higher).", "The highest power factor is sought among the dopings of 10¹⁷ to 10²¹ per cm³ that give the coefficient the carriers' own sign, and leave the Fermi level within 0.5 eV of the gap. At 300, 600 and 900 K it is still rising at one of those limits. At 300 K its coefficient is under 100 μV/K in size, so the carriers' own conduction of heat would leave a poor thermoelectric."]}, "run_times": {"this_property": ["r²SCAN+SOC single point with band energies, 5 runs (16 atoms, 45 k-points): from 10 s (bands at 10 k-points) to 36 s (bands at 87 k-points) on 16 vCPUs, summing to 2.0 min.", "Gaussian-process model of a hybrid's correction to the bands, 3 runs: 1 to 2 s each on 4 vCPUs, summing to 5 s.", "HSE06+SOC single point with band energies, 3 runs (16 atoms, 3×3×3 k-mesh, light settings): from 63 s (bands at 9 k-points) to 77 s (bands at 12 k-points) on 16 vCPUs (AMD EPYC), summing to 3.5 min.", "BoltzTraP2, band interpolation and Boltzmann transport (16 atoms, 15 bands, 202 irreducible k-points): 7 s on 4 vCPUs (Intel Xeon).", "BoltzTraP2, band interpolation and search for valleys (16 atoms, 15 bands, 202 irreducible k-points): 3 s on 4 vCPUs (Intel Xeon).", "Together these used 89 vCPU-minutes."]}}